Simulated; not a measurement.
{"formula": "TlNpTiCl6", "space_group": "P-31c", "property": "orbital make-up of the electronic states", "method": {"name": "r²SCAN+U (U = 1 eV on Np and 1.4 eV on Ti), with Löwdin's projections of the states", "program": "dft", "known_error": "We haven't tested it with a U on an f shell, and without a U another choice of orbitals often changes a share by 10 to 60% of itself, and typically moves a centre by 0.1 eV, or by 0.3 for an early metal's d and 0.7 for a metal's p."}, "notes": ["The DFT code projects the states on free atoms' orbitals, made orthogonal by Löwdin's method, and our own script averages over energy, so counts and shares are approximate.", "A shell's centre is the mean energy of the middle 80% of its filled states, over all its element's atoms, and its marks are the means around their 10% and 90% points. Its count includes its share of the bonds, so a formally empty shell has one too.", "Energies are from the valence-band top, and states are counted down to −12 eV, or −17 for Tl 6s, Tl 6p, Np 6d, Ti 3d and Cl 3p. A shell may have gaps between its marks, so its centre is a mean and needn't be a level. Weight in a distant band can pull a mark far out, and the centre too.", "The U lowers the filled states of the shell that it acts on and raises the empty ones, so these figures depend on its size.", "In reality the 5f states of Np are much changed by spin–orbit coupling and by correlation, which are left out, so their figures are only a rough guide.", "The shares of the highest filled and the lowest empty state are means over any states that are degenerate with them. Those within 0.3 eV can differ, since a flatter band nearby can outweigh that state.", "The rest of the states lies in shells that aren't named, such as most elements' outer s, or in no orbital, as between the atoms. Most metals' empty p shells aren't projected on, so their neighbours' counts and shares take in part of that weight.", "The d shell of Np is wide enough to take in part of the neighbours' states, so its weight in the filled states can be too high.", "These states are calculated without spin–orbit coupling, which would split Tl 6p.", "The remaining notes are on the crystal's structure and ground state.", "The ground state's moments on neptunium are the spins alone, without the orbital moments that spin–orbit coupling brings. The real moments on neptunium, and their order, may be quite different, or they may vanish.", "In our tests on five chlorides and bromides, the gap in r²SCAN with a U was up to 1.5 eV too narrow.", "r²SCAN+U can choose the wrong magnetic order, or give one to a crystal that really has none."], "caution": "The crystal's structure or ground state is in some doubt; see the notes after the results.", "structure": {"cell": {"a": 6.94, "c": 13.874}, "sites": [["Tl", "2b", 0, 0, 0], ["Np", "2c", "1/3", "2/3", 0.25], ["Ti", "2d", "2/3", "1/3", 0.25], ["Cl", "12i", 0.0202, 0.3723, 0.6433]], "relaxed_in": "r²SCAN+U (U = 1 eV on Np and 1.4 eV on Ti)", "starting_structure": "a calculated one from the Alexandria database"}, "values": {"filled_shells": {"Tl 6s": {"electrons_per_atom": 2.0, "centre_eV": -4.95, "lower_mark_eV": -6.3, "upper_mark_eV": -2.7}, "Tl 6p": {"electrons_per_atom": 0.6, "centre_eV": null, "lower_mark_eV": null, "upper_mark_eV": -3.3}, "Np 6d": {"electrons_per_atom": 1.6, "centre_eV": null, "lower_mark_eV": null, "upper_mark_eV": -3.6}, "Np 5f": {"electrons_per_atom": 4.2, "centre_eV": -1.11, "lower_mark_eV": -2.7, "upper_mark_eV": -0.9}, "Ti 3d": {"electrons_per_atom": 2.6, "centre_eV": -1.2, "lower_mark_eV": -5.3, "upper_mark_eV": 0.0}, "Cl 3p": {"electrons_per_atom": 5.4, "centre_eV": -4.09, "lower_mark_eV": -5.1, "upper_mark_eV": -3.2}}, "shares_within_0.3_eV_of_the_valence_band_top_percent": {"Ti 3d": 87, "Cl 3p": 10, "Tl 6p": 1, "Np 6d": 1, "Np 5f": 1, "the rest": 1}, "shares_within_0.3_eV_of_the_conduction_band_bottom_percent": {"Np 5f": 76, "Ti 3d": 16, "Cl 3p": 2, "Np 6d": 2, "Tl 6p": 2, "the rest": 2}, "shares_of_the_highest_filled_state_percent": {"Ti 3d": 86, "Cl 3p": 11, "Np 5f": 1, "the rest": 1}, "shares_of_the_lowest_empty_state_percent": {"Np 5f": 95, "Ti 3d": 2, "Np 6d": 1, "Cl 3p": 1, "Tl 6p": 1, "the rest": 1}}, "ground_state": {"method": "r²SCAN+U", "program": "dft", "energy_above_hull_meV_per_atom": 50, "magnetic_order": "antiferromagnetic", "kind_of_order_is_decided_in_this_method": false}, "notes_on_the_results": {"notes": ["Part of Tl 6p lies far down, among the s bands, which pull its lower mark down to −16.2 eV, and can pull its centre too, which comes out at −6.61 eV, so neither is given as a value.", "Part of Np 6d lies far down, among the s bands, which pull its lower mark down to −16.3 eV, and can pull its centre too, which comes out at −6.61 eV, so neither is given as a value.", "The remaining notes are on the crystal's structure and ground state.", "The magnetic order is undecided, since the lowest states are too close to rank with confidence.", "The gap depends on the order: in r²SCAN+U and on the same k-points, another state, with a net moment of 2.0 μB per formula unit, has a gap that is 0.05 eV narrower.", "An order of the f orbitals strains the crystal by up to 1.0% and shifts atoms by up to 0.06 Å, which is averaged out in the structure that is given.", "The electrons with a U may settle in several states, and this is the lowest that a search found in this cell. An order of f orbitals can distort a crystal far more here than it really does."]}, "run_times": {"this_property": ["r²SCAN+U single point with density of states (18 atoms, 48 k-points, 324-point k-mesh for the density of states, spin-polarised): 6.7 min on 16 vCPUs (Intel Xeon)."]}}